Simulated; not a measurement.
{"formula": "NH4Fe(HPO3)2", "space_group": "P6_3mc", "property": "piezoelectric response", "method": {"name": "r²SCAN+U+rVV10 (U = 2.5 eV on Fe), from the Berry phases and stresses of strained cells, the Born charges and the vibrations at Γ, at 0 K", "program": "dft", "known_error": "In our tests of r²SCAN on three crystals like wurtzite, d₃₃ was 2 to 20% from the measured one, and a soft crystal's coefficients, or those whose electrons' and atoms' parts largely cancel, can be much further off; none of those tests was on a magnet."}, "notes": ["The remaining notes are on the crystal's structure and ground state.", "In our tests on oxides, the gap in r²SCAN with a U missed measured ones by 0.5 eV on average, and was about as often too wide as too narrow.", "r²SCAN+U+rVV10 can choose the wrong magnetic order, or give one to a crystal that really has none."], "structure": {"cell": {"a": 5.338, "c": 12.665}, "sites": [["N", "2b", "1/3", "2/3", 0], ["H", "2a", 0, 0, 0.2393], ["H", "2b", "1/3", "2/3", 0.0807], ["H", "2b", "1/3", "2/3", 0.5599], ["H", "6c", 0.2295, 0.7705, 0.972], ["Fe", "2b", "1/3", "2/3", 0.2965], ["P", "2a", 0, 0, 0.3491], ["P", "2b", "1/3", "2/3", 0.6705], ["O", "6c", 0.1566, 0.8434, 0.3893], ["O", "6c", 0.4921, 0.5079, 0.703]], "relaxed_in": "r²SCAN+U+rVV10 (U = 2.5 eV on Fe)", "starting_structure": "a calculated one from the Materials Cloud three-dimensional crystals database, as copied in the data set Massive Atomic Diversity"}, "values": {"largest_longitudinal_e_C_per_m2": null, "largest_longitudinal_d_pC_per_N": null, "largest_shear_d_pC_per_N": null, "size_of_hydrostatic_d_pC_per_N": null, "largest_longitudinal_g_mV_m_per_N": null, "largest_thickness_coupling_k2_percent": null, "largest_shear_thickness_coupling_k2_percent": null, "largest_clamped_film_e31f_C_per_m2": null, "largest_harvesting_figure_GPa": null, "e_C_per_m2": null, "d_pC_per_N": null}, "ground_state": {"method": "r²SCAN+U+rVV10", "program": "dft", "energy_above_hull_meV_per_atom": 37, "magnetic_order": "antiferromagnetic"}, "notes_on_the_results": {"notes": ["No reliable coefficients were found. A vibration at Γ is imaginary, at 408i cm⁻¹, so in r²SCAN+U+rVV10 the crystal would distort, unless zero-point motion or heat holds it. The response to a strain is given only at a minimum. That vibration's kinetic energy is 96% H. Moving the atoms along the vibration at 408i cm⁻¹ would lower the space group to P6_3."]}, "run_times": {"this_property": ["r²SCAN+U+rVV10 finite-difference Γ-point phonons with their ground state (64 atoms, 45 k-points, spin-polarised): 67 min on 16 vCPUs (AMD EPYC).", "r²SCAN+U+rVV10 single point with Berry-phase polarisation, 59 runs (64 atoms, 72 k-points, spin-polarised): 38 s to 3.5 min each on 16 vCPUs, summing to 81 min.", "HSE06 single point (64 atoms, 8 k-points, spin-polarised): 3.0 min on 16 vCPUs (Intel Xeon).", "HSE06 DFPT permittivity and Born charges with their ground state (64 atoms, 8 k-points, further k-points of its own for the field's response, spin-polarised): 8.2 min on 32 vCPUs (AMD EPYC).", "Together these used 45 vCPU-hours."]}}